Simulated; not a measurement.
{"material": "amorphous Ge₂₈Te₇₂", "nominal_atomic_percent": {"Ge": 28.0, "Te": 72.0}, "how_its_cells_were_made": "A learned potential (a NEP) cooled 6 melts of about 100 atoms (starting temperature 1200 K) at 0.7 K/ps, under 0.3 GPa, and another, PET-MAD, annealed them. VASP, in r²SCAN+rVV10 without spin, then relaxed each glass's atoms and volume at 0 K. The melts were cooled under a load, which was chosen to bring six trial glasses near their measured densities. So fast a quench leaves more disorder than a real glass has, and the composition may really crystallise or unmix.", "cells": 6, "density": {"method": "The volume that VASP's r²SCAN+rVV10 gave after the learned potential's quench.", "known_error": "It was about 4% under the measured density in 32 chalcogenide glasses and films.", "g_per_cm3": 5.44}, "thermal_conductivity": {"method": "Calculated by the harmonic theory of Allen and Feldman, in r²SCAN+rVV10 without spin, by our plane-wave PAW DFT code. That relaxed each cell's atoms again at its volume, to 0.003 eV/Å, and found its force constants by perturbation theory, at 300 eV and Γ. They were interpolated to 4×4×4 wavevectors, with the long-ranged forces of the Born charges. Those forces are left out in cells 1, 3, 4, 5 and 6, where the filled and empty levels at that k-point, which may be a defect's, lie within 0.5 eV, and the levels there are smeared by 0.05 eV. A mode's diffusivity sums its couplings to the others by the heat flux, and we gave that sum's delta function a Gaussian's standard deviation of 0.27 to 0.28 meV, which is four spacings of the lower half of the modes. The modes have Bose–Einstein statistics, and the structure is frozen at every temperature. Anharmonicity, the long free paths of sound waves, any electrons' heat and a film's interfaces are left out.", "known_error": "It usually reads low, and it failed its check on changes. For about 35 chalcogenide glasses and films at room temperature, it gave a median of about 0.75 of the measured value, and 0.6 to 1.15 for eight in ten. Most bulk selenides read about 0.7, as did Ge₂Sb₂Te₅, the best-measured film, while one laboratory's films and two Te-rich glasses mostly read high. It followed the changes among bulk Ge–Ga–Se glasses, but among like tellurides it did worse than assuming none. Other temperatures are unchecked, and many such glasses soften or crystallise below 600 K.", "numerical_tests": "In tests on about ten chalcogenide cells, another k-point moved the value at 300 K by up to 4%, and the recommended 500 eV by about 1% at most. Leaving out the Born charges' forces lowered it by 2 to 6%. VASP's force constants, with our own sum, gave 7% more in one cell. Twice the atoms moved GeSe₂'s by −1 ± 3%.", "cautions": ["Some of these results are doubtful; see the notes after them."], "at_300_k_w_per_m_k": 0.133, "its_standard_error_over_the_cells": 0.004, "by_cell_at_300_k_w_per_m_k": {"1": 0.131, "2": 0.133, "3": 0.137, "4": 0.148, "5": 0.13, "6": 0.119}, "thermal_diffusivity_at_300_k_mm2_per_s": 0.113, "by_temperature_w_per_m_k": {"100 K": 0.126, "150 K": 0.13, "200 K": 0.132, "250 K": 0.132, "300 K": 0.133, "400 K": 0.133, "500 K": 0.134, "600 K": 0.134}, "notes_on_the_results": {"cautions": ["In cells 5 and 6, some interpolated modes away from Γ are imaginary, and are left out."]}}, "minimum_thermal_conductivity": {"method": "Cahill and Pohl's formula, for comparison, with the speeds of sound from Voigt's averages of VASP's r²SCAN+rVV10 elastic constants. For those a learned potential proposed how the ions follow a strain.", "known_error": "It reads high. For about 35 chalcogenides, the value at 300 K was a median 1.3 times the measured one, and 1.1 to 2.1 for eight in ten. Such cells' Young's moduli average about 14% under the measured ones, so the speeds are probably a little low.", "longitudinal_and_transverse_speeds_km_per_s": [2.26, 1.22], "at_300_k_w_per_m_k": 0.24, "at_high_temperature_w_per_m_k": 0.25}, "thermodynamics": {"method": "Our harmonic sums over the same r²SCAN+rVV10 modes of our DFT code, at constant volume.", "known_error": "They weren't checked against measurements. They leave out anharmonicity, expansion, the glass transition and the configurational entropy.", "heat_capacity_j_per_g_k": {"100 K": 0.178, "150 K": 0.2, "200 K": 0.209, "250 K": 0.213, "300 K": 0.216, "400 K": 0.219, "500 K": 0.22, "600 K": 0.221}, "vibrational_entropy_at_300_k_j_per_k_and_mole_of_atoms": 48.0, "zero_point_energy_mev_per_atom": 19.6}, "vibrations": {"method": "Our sums over the same harmonic r²SCAN+rVV10 modes and Allen–Feldman diffusivities of our DFT code, with the cells pooled. A participation ratio is 1 where all atoms share a mode's energy equally.", "known_error": "They weren't checked against measurements. In four cells of various glasses, VASP's wavenumbers agreed within about 5 cm⁻¹ (root mean square). So small a cell describes the lowest band poorly, and overstates a localised mode's participation ratio.", "columns": ["per cent of the modes", "their mean diffusivity in mm²/s", "per cent of the conductivity at 300 K", "their mean participation ratio at Γ", "per cent of the infrared intensity at Γ, by the Born charges of cell 2"], "by_wavenumber_per_cm": {"0 to 20": [3.4, 0.459, 14.0, 0.34, 1.2], "20 to 40": [11.9, 0.259, 27.9, 0.46, 4.8], "40 to 60": [15.9, 0.178, 25.6, 0.47, 8.1], "60 to 80": [16.4, 0.127, 18.8, 0.44, 12.7], "80 to 100": [9.5, 0.074, 6.3, 0.31, 11.2], "100 to 120": [5.6, 0.038, 1.9, 0.17, 12.7], "120 to 140": [7.6, 0.035, 2.3, 0.18, 12.9], "140 to 160": [6.3, 0.018, 1.0, 0.11, 7.9], "160 to 180": [5.6, 0.012, 0.6, 0.08, 7.8], "180 to 200": [4.1, 0.009, 0.3, 0.07, 6.0], "200 to 220": [6.8, 0.014, 0.8, 0.08, 9.9], "220 to 240": [6.1, 0.01, 0.5, 0.07, 4.6], "240 to 260": [0.8, 0.003, 0.0, 0.03, 0.2], "260 to 280": [0.1, 0.0, 0.0, 0.02, 0.0], "280 to 300": [0.1, 0.0, 0.0, 0.02, 0.0]}}, "run_times": ["r²SCAN+rVV10 relaxation, perturbation theory and Allen–Feldman sums in our DFT code, 5 runs (100 atoms): 2,600 to 3,591 s each on 16 vCPUs (AMD EPYC).", "r²SCAN+rVV10 relaxation, perturbation theory with a field and Allen–Feldman sums in our DFT code (100 atoms): 3,234 s on 16 vCPUs (AMD EPYC)."]}